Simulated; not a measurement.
{"film": "Mo5Si3", "face": "Mo₅Si₃(110)", "precursor": "MoF5", "co_reactants": ["SiH4", "H2"], "about": "A calculated cycle of thermal atomic layer deposition (ALD), in growth on one face of the film itself, so it says nothing of nucleation on another material. Its values are calculated, and use a measurement only where they say so. The precursor and the process may never have been tried, and volatility wasn't calculated. * marks an adsorbed species, (g) a gas and (s) a solid. Formulas show which atoms are joined, and no multiple bonds.", "caveat": "In rev-vdW-DF2's tests of this slab with Cl, CO and an adatom, a finer k-mesh than the energies' moved an energy of adsorption by up to 0.01 eV (0.7%), a wider cell (where the site was the same) by 0.010 eV (0.5%), and more held layers by 0.11 eV (5.8%), where the percentages are of those energies' mean size.", "series": ["Thermal ALD on Mo₅Si₃(110) with SiH4 and then H2, in which the metal's precursor changes", "Thermal ALD on Mo₅Si₃(110) from MoF5, in which the co-reactant changes", "Thermal ALD from MoF5 and SiH4 and then H2, in which the film or its face changes"], "conditions": "MoF5 at 10 Pa for 2 s, then SiH4 at 100 Pa for 10 s, then H2 at 100 Pa for 10 s, each followed by 5 s in vacuum. Single MoF5 units are in equilibrium with larger molecules, which are taken to land as such units with no barrier.", "method": {"slab": "The slab was cut from the crystal at rev-vdW-DF2's lattice (a = 9.661, c = 4.905 Å), and is 6.8 Å thick, with its lowest 39% of atoms held and Si outermost. In rev-vdW-DF2 it had the lowest surface energy of 18 endings of 3 low-index faces that aren't polar, each in its smallest cell, at chemical potentials midway between those of the film's equilibria with its two neighbouring solids.", "dft": "Plane-wave PAW DFT in our DFT code. Each adsorbed fragment and each step was calculated alone on a slab about 11 to 14 Å wide. Learned potentials proposed poses and paths, and rev-vdW-DF2 gave the structures and the adsorbates' harmonic vibrations. r²SCAN+rVV10, optB88-vdW and RPBE are single points on those. optB88-vdW is close kin to rev-vdW-DF2, so their agreement shows little. RPBE has no dispersion, and can leave a molecule unbound on those structures, which acts as a false barrier to its landing, so its kinetics means little for bulky precursors.", "network": "The steps were listed by rule: the loss of each ligand, the scissions of small fragments, chosen transfers of H and of ligands, and the ways to volatile products. A step outside that list may be faster. A metal complex or silane that any of our cycles doses is taken only in the pose in which it lands, even where a step makes it on the face. Some have a form that is lower by 0.2 to about 2 eV, so such a step can be far too slow.", "rates": "Harmonic transition-state theory, on the adsorbates' own modes less a saddle's lowest, with those under 50 cm⁻¹ raised to that, and ideal gases with their full entropy. There's no tunnelling, and equivalent paths count once. Diffusion and a molecule's landing in its adsorbed state are assumed to have no barrier. An atom joins or leaves a solid, with no barrier, as a bare adatom. On a flat face a lone one usually lies well above the solid, so the last ligand may leave more easily at a real step or island. A metal atom can also do so with one of the face's O, as at a kink, and in a further run with one halogen. Either can give etching, which may or may not be real. Where DFT's layers of a compound film's own elements, or of Al or Zn, gather into islands, atoms also pass straight between those and the solids, which can speed etching as well as growth, though a step's values are a lone adatom's. Other atoms first have to leave theirs.", "simulation": "Our own mean-field rate equations, with 15 sites a nm² and nothing fitted to measurements, ran from the clean face for up to 100 cycles. Residues can go on building up for thousands, so even a growth that isn't marked as still changing may later fall, or stop. By-products never return, one with a metal, Si or B but no C or H leaves no faster than its vapour pressure in that functional allows (where it isn't also a reactant, and the calculated solids and 100 Pa of O2 can make it up; RPBE's is often many powers of ten above the others', and can give false etching), and the face keeps its structure. In a cycle, residues stay on top and block the face, and a solid that their chemical potentials favour is only noted. The precursor was also run by itself, on the steps that all its cycles on this face share, and once more with its metal's carbides, nitrides, oxides and phosphides free to grow and one atomic layer of the film within reach. Any carbon of its own can also become graphite, with no barrier, in a third such run, and in no other. In those three its own O, and its N except on a nitride, are crowded as its other fragments are. No other solid has a surface of its own, so the model can miss the growth of an oxide that ends a real window. The cycles ended sooner only where they repeated exactly, or were very slow to integrate. Any others are marked as still changing if their deposit varied by over 5% plus 0.005 atoms a nm² in the last 30, unless they swing. A swing's mean can depend on the time steps. The metal and each calculated compound of the film's two elements can grow, with no barrier to nucleation or to mixing, though a bare metal atom reaches a compound only through its pure solid, and one atomic layer of the earlier film can react in each cycle, or in the whole of a reactant's run by itself. Many windows rest on that depth. Si or B that nothing takes up stays adsorbed, so its dose limits itself by assumption. Bare foreign adatoms that are under 1e-20 a site name no solid, unless the face also holds islands of them, or bare carbon chains.", "crowding": "A fragment's binding weakens as in DFT's layers of it, or of one with the same two or more atoms other than H, and steeply beyond the densest, which a small cell can make too sharp for a large ligand. Any other, and NH3, is raised by the layer's spreading pressure times its van der Waals footprint, and if it's volatile by at most its binding. Any attraction in DFT's layers is left out, unless single atoms gather into islands. A gas with a calculated vapour pressure counts as volatile above 1e-4 Pa, a sharp switch that can itself start or stop the growth. Only this cycle's own layers lend their curves, so another cycle on this face may crowd the same fragment differently. A molecule that may lie on top of the layer takes almost no room, so one that evaporates slowly can pile up past a layer. A metal complex's saddle is raised as its reactants are, and any other by the mean of its two sides. There are no hydrogen bonds between unlike species, so NH3 and H2O are hindered too much. In 5678 of our rev-vdW-DF2 calculations of a fragment or a saddle in a layer of another, made after this rule was chosen, the mean rise was 0.52 eV, and 0.80 eV by this rule, whose mean error was 0.50 eV (77% of the rises' mean size). 40% of those layers were of O, CO, Cl or F, and 75% on pure metals. A full layer can jam, since a step's products need their whole size in it, which can give a false lack of growth. Growth can be very sensitive to those sizes: making one residue 7% smaller cut one cycle's a hundredfold, and giving fragments that differ only in H their own sizes, in place of one, moved some onsets by over 200 K, in several functionals alike. The model also assumes that H crowds only H, that bare metal atoms crowd only each other, that a co-reactant's own O, N, halogen, Si, B, Al or Zn species crowd only each other (but for O beside a halide or oxide precursor), and that all the rest crowd each other. In DFT's layers those groups do crowd each other. The assumption stands in for a real layer's defects and for reactions on top of it, so the groups' amounts can add up to more than a real face holds. One further run has a single group."}, "checks_against_measurements": ["This model missed our pass mark against published processes (70% of each outcome right, and temperatures within 50 K, better than guessing their median and 75% in order). So did an earlier version, whose cases guided its changes. It ran at its own doses, on flat faces, and is fitted to no case, but wasn't built blind to any. Growth counted, self-limited or not, at any temperature that the paper tried, unless one foreign solid stayed favoured. The figures are rev-vdW-DF2's. Its new cases are too few for a pass. Of 6 processes that grew the metal, it grew it in 3, but all of those are just old cases with one more dose. In 6 that grew an oxide or a nitride, it grew no metal, but nothing else either. For 7 precursors, its temperatures of decomposition were a mean 219 K from the published ones (42% of the absolute temperature; +162 K with its sign), or 120 K (23%; +40 K) if their carbon can become graphite, against 85 K for guessing their median. Many of the published ones are only upper bounds, and one is disputed. On the old cases, which are no test of the changes, it grew the metal in 19 of the 24 that did (RPBE in 4, and rev-vdW-DF2 in 2 if every adsorbate crowds every other), and wrongly in 3 of the 11 that didn't. It was off by 78 K (16%; +58 K) in 18 lowest reported temperatures of growth, against 47 K for guessing, and by 267 K (50%; +255 K) in 8 of decomposition, or 126 K (24%; +37 K) with graphite, against 86 K. Temperatures outside 50 to 650 °C count as those ends, and without graphite 9 of the 15 precursors didn't decompose below 650 °C. Most of the processes that grew the metal burn the ligands of Ru, Rh or Ir, and none confirms the model's growth from a chloride, or of a silicide or an aluminide.", "The model also missed our pass mark on published processes for Co, Cu, Ni, Pt, W and four nitrides, with no silicide or aluminide among them. They were listed beforehand, but the model was then changed after runs on closely related cycles, and a few weren't calculated. In rev-vdW-DF2 it grew the metal in 13 of 15 that did (7 if every adsorbate crowds every other, and 4 in RPBE), though two of those were only a Cu precursor's own decomposition. The count stayed at 13 until more of nitrogen's steps were added, which made it 14, but that came after these results had been seen, so the gain is no test. It grew the metal in just 2 of 12 more that had been set aside as poorer tests. It grew a conducting nitride in 2 of 10 that did, and only from 450 °C. Of 28 that gave an oxide, another nitride or nothing, it wrongly grew the conductor in 11 (4 with that crowding), and nothing in 14. With O₂ or O₃ as the only co-reactant, all 12 processes of Co, Cu, Ni and W really gave oxides, but it gave the metal in 7. It was off by a mean 122 K (23% of the absolute temperature; +89 K with its sign) in 11 lowest reported temperatures of growth, most of all on the nitrides, against 79 K for guessing their median. In 11 temperatures of decomposition, many only bounds and none on Cu or Ni, it was off by 264 K (51%; +264 K), or 135 K (26%; +84 K) with graphite, against 66 K. Those figures count as 650 °C the 2 that didn't grow below that, and the 7 that didn't decompose (1 with graphite).", "Against the tabulated enthalpies of 26 whole reactions of 12 precursors (halides, carbonyls and RuO₄), for each molecule of precursor, the mean absolute error was 1.57 eV (47% of the mean size) in rev-vdW-DF2, 1.59 (47%) in r²SCAN+rVV10, 1.94 (57%) in optB88-vdW and 1.76 (52%) in RPBE. Every one was too far uphill in every method, so the methods' spread doesn't show this error. VASP repeated three of them in all but RPBE, and was a further 0.05 to 0.36 eV uphill (2% to 13% of the error). In rev-vdW-DF2, 93 differences between them of over 0.3 eV (5.1 on average) were 15% off, and 95% had the right sign. So rev-vdW-DF2 missed our pass mark (0.5 eV and 15%). For 3 that burn two precursors' ligands, the mean absolute error was 5.53 eV (8.9% of the mean size) in rev-vdW-DF2, 4.46 (7.1%) in r²SCAN+rVV10, 5.67 (9.1%) in optB88-vdW and 4.88 (7.8%) in RPBE. So rev-vdW-DF2 missed our pass mark (the same).", "Against 15 barriers of small molecules on Ru, Rh, Ir and NiAl, derived from measurements (three are those of functionals that match molecular beams, one of them RPBE), the mean absolute error was 0.41 eV (46% of the mean size) in rev-vdW-DF2, 0.50 (55%) in r²SCAN+rVV10, 0.35 (39%) in optB88-vdW and 0.16 (18%) in RPBE. On average rev-vdW-DF2 put the 7 from the gas 0.56 eV (77%) too low, the 5 splittings on the surface 0.29 eV (31%) too low and the 3 recombinations 0.28 eV (22%) too high. In rev-vdW-DF2, 29 differences between them of over 0.2 eV (0.87 on average) were 58% off, and 86% had the right sign. So rev-vdW-DF2 missed our pass mark (0.2 eV and 25%, with differences under 50% off and 85% right in sign). RPBE met it. Trends between faces are barely tested. No measured case had a halogen, a precursor or a large ligand, or was on Mo or a silicide.", "Against 9 binding energies of H, O and small molecules on Ru, Rh and Ir, derived from measurements, the mean absolute error was 0.33 eV (29% of the mean size) in rev-vdW-DF2, 0.49 (43%) in r²SCAN+rVV10, 0.33 (29%) in optB88-vdW and 0.29 (25%) in RPBE. In rev-vdW-DF2, all of them were too strong. RPBE's error is mostly that of NH₃ and two alkanes, which it binds too weakly or not at all. In rev-vdW-DF2, 7 differences between them of over 0.2 eV (0.61 on average) were 25% off, and 100% had the right sign. So rev-vdW-DF2 missed our pass mark (0.2 eV and 25%, with differences under 50% off and 85% right in sign). Trends between faces are barely tested. No measured case had a halogen, a precursor or a large ligand, or was on Mo or a compound."], "this_network": {"fragments": 27, "steps": {"with a saddle": 33, "with no saddle on their lowest proposed path": 1, "with an estimated top": 2, "dropped, since a fragment of theirs falls apart by itself": 1}, "layers": 7}, "how_steps_are_given": "Each functional's list is the reaction energy and the barrier (electronic, in eV), and log10 of the rate constant per second at 200, 300 and 400 °C. All are for the bare face, and count from reactants that lie apart, so crowding changes them. A rate is the constant times each reactant's coverage, and a landing's is for one site at its dose's pressure. The bonds and the prefactor are rev-vdW-DF2's, and the prefactor goes with the electronic barrier at 300 °C. The lists of fastest steps rank only scissions, chosen transfers and desorption, and not additions or most other reverse steps, which may be faster.", "cycle": {"simulation": "rev-vdW-DF2's at 300 °C", "outcome": "self-limited growth, off the film's composition; a dose converts or removes nearly all of the main solid within reach, so the amounts may depend on that assumed depth", "its last cycle's balance for each Mo atom, to two figures, without traces but with side reactions, which an endless supply of gas can make huge": "83 MoF5(g) + 27 SiH4(g) → MoSi2(s) + 1.8 MoF6(g) + 80 MoF4(g) + 16 SiF4(g) + 4.3 SiH2F2(g) + 4.5 SiF2(g) + 0.05 SiH3F(g) + 50 H2(g)", "route": "One closed route along that cycle's net flows, for one unit of MoSi2. Others run beside it, so its net reaction needn't be the balance. On balance this route takes up no H2.", "net": {"reaction": "MoF5(g) + 13/4 SiH4(g) → MoSi2(s) + 5/4 SiF4(g) + 13/2 H2(g)", "electronic energy, and free energy at 200, 300 and 400 °C with each gas at 1 bar, in eV": {"rev-vdW-DF2": [-7.63, -9.14, -9.42, -9.72], "r²SCAN+rVV10": [-7.91, -9.42, -9.7, -10.0], "optB88-vdW": [-7.04, -8.55, -8.83, -9.13], "RPBE": [-6.52, -8.03, -8.31, -8.6]}, "agreement": "The functionals agree on the sign at 300 °C, where they differ by up to 1.39 eV, or 15% of its mean size.", "by_other_methods": {"about": "Enthalpy at 298 K, partly from measurement. The gases and the solid's free atoms are in each method, in Gaussians, with rev-vdW-DF2's vibrations. The atoms condense by their elements' measured enthalpies of sublimation (CRC Handbook, 2000), and a compound forms from its elements in rev-vdW-DF2. It has no spin–orbit coupling, whose lowering of a heavy atom would put deposition further downhill. No rate or simulation uses it. Against the tabulated enthalpies of 12 reductions of gaseous halides and oxides by H₂, the mean absolute error was 0.46 eV (20% of the mean size) in ωB97M-V, 0.55 (23%) in ωB97M(2) and 0.35 (15%) in CCSD(T). So ωB97M-V missed our pass mark (0.5 eV and 15%). On the 26 reactions by which the slabs' methods were checked, the mean absolute error was 0.72 eV (21% of the mean size) in ωB97M-V, 0.85 (25%) in ωB97M(2) and 0.32 (9.4%) in CCSD(T). On the 3 that burn ligands, the mean absolute error was 1.68 eV (2.7% of the mean size) in ωB97M-V, 1.68 (2.7%) in ωB97M(2) and 0.32 (2.1%) in CCSD(T) (on the 1 that gave a value). No scored case had Rh or Ir.", "enthalpy_at_25_°C_eV": {"CCSD(T)": -9.96, "ωB97M-V": -9.06, "ωB97M(2)": -8.89}}}, "doses": [{"dose": "MoF5", "sum": "MoF5(g) + 5/4 Si* → Mo(s) + 5/4 SiF4(g)", "steps": [{"step": "MoF5(g) → MoF5*", "rev-vdW-DF2": [-2.6, 0.0, 3.8, 3.7, 3.7], "r²SCAN+rVV10": [-2.86, 0.0, 3.6, 3.7, 3.7], "optB88-vdW": [-2.7, 0.0, 3.8, 3.7, 3.7], "RPBE": [-1.17, 0.0, 3.8, 3.7, 3.7]}, {"step": "MoF5* → MoF4* + F*", "rev-vdW-DF2": [-0.16, 0.04, 12.3, 12.4, 12.4], "r²SCAN+rVV10": [-0.06, 0.06, 12.1, 12.2, 12.3], "optB88-vdW": [-0.16, 0.04, 12.3, 12.4, 12.4], "RPBE": [-0.35, 0.0, 12.8, 12.8, 12.8], "bonds_at_the_saddle": "Mo–F 2.65 Å", "log10_prefactor": 12.7}, {"step": "MoF4* → MoF3* + F*", "note": "In DFT further bonds parted beyond its top.", "rev-vdW-DF2": [-0.81, 0.2, 10.4, 10.7, 11.0], "r²SCAN+rVV10": [-0.93, 0.06, 11.9, 12.0, 12.0], "optB88-vdW": [-0.73, 0.26, 9.8, 10.2, 10.6], "RPBE": [-0.84, 0.2, 10.4, 10.7, 11.0], "bonds_at_the_saddle": "Mo–F 2.32 Å", "log10_prefactor": 12.5}, {"step": "MoF3* → MoF2* + F*", "rev-vdW-DF2": [-0.34, 0.21, 10.9, 11.3, 11.6], "r²SCAN+rVV10": [-0.32, 0.19, 11.1, 11.4, 11.7], "optB88-vdW": [-0.32, 0.19, 11.1, 11.4, 11.7], "RPBE": [-0.53, 0.17, 11.3, 11.6, 11.8], "bonds_at_the_saddle": "Mo–F 2.38 Å", "log10_prefactor": 13.1}, {"step": "MoF2* → MoF* + F*", "note": "Its lowest proposed path had no saddle. Any further barrier is the height of a pose on that path over the lowest one.", "rev-vdW-DF2": [-0.46, 0.04, 12.3, 12.4, 12.4], "r²SCAN+rVV10": [-0.46, 0.03, 12.3, 12.4, 12.4], "optB88-vdW": [-0.43, 0.05, 12.2, 12.3, 12.3], "RPBE": [-0.61, 0.03, 12.4, 12.4, 12.5], "log10_prefactor": 12.7}, {"step": "MoF* → Mo* + F*", "rev-vdW-DF2": [0.84, 1.42, -2.7, -0.1, 1.8], "r²SCAN+rVV10": [0.84, 1.46, -3.2, -0.4, 1.5], "optB88-vdW": [0.85, 1.41, -2.6, 0.0, 1.8], "RPBE": [0.9, 1.64, -5.0, -2.0, 0.1], "bonds_at_the_saddle": "Mo–F 4.12 Å", "log10_prefactor": 12.4}, {"step": "Si* + F* → SiF*", "times": "5/4", "rev-vdW-DF2": [-0.5, 0.59, 6.4, 7.5, 8.2], "r²SCAN+rVV10": [-0.5, 0.8, 4.2, 5.7, 6.7], "optB88-vdW": [-0.55, 0.52, 7.2, 8.1, 8.8], "RPBE": [-0.45, 0.83, 3.8, 5.4, 6.5], "bonds_at_the_saddle": "F–Si 2.04 Å", "log10_prefactor": 12.7}, {"step": "SiF* + F* → SiF2*", "times": "5/4", "rev-vdW-DF2": [-0.5, 0.43, 7.5, 8.3, 8.9], "r²SCAN+rVV10": [-0.52, 0.51, 6.7, 7.7, 8.3], "optB88-vdW": [-0.54, 0.41, 7.7, 8.5, 9.0], "RPBE": [-0.5, 0.54, 6.4, 7.4, 8.1], "bonds_at_the_saddle": "Si–F 2.67 Å", "log10_prefactor": 12.1}, {"step": "SiF2* + F* → SiF3*", "times": "5/4", "rev-vdW-DF2": [-0.21, 0.36, 8.6, 9.3, 9.8], "r²SCAN+rVV10": [-0.3, 0.35, 8.7, 9.4, 9.8], "optB88-vdW": [-0.24, 0.38, 8.5, 9.2, 9.6], "RPBE": [-0.12, 0.39, 8.3, 9.0, 9.5], "bonds_at_the_saddle": "F–Si 2.16 Å", "log10_prefactor": 12.5}, {"step": "SiF3* + F* → SiF4*", "times": "5/4", "rev-vdW-DF2": [0.46, 1.28, -1.2, 1.2, 2.9], "r²SCAN+rVV10": [0.44, 1.29, -1.2, 1.2, 2.9], "optB88-vdW": [0.44, 1.28, -1.1, 1.3, 3.0], "RPBE": [0.09, 1.17, 0.1, 2.3, 3.8], "bonds_at_the_saddle": "Si–F 1.73 Å", "log10_prefactor": 12.5}, {"step": "SiF4* → SiF4(g)", "times": "5/4", "rev-vdW-DF2": [0.22, 0.22, 12.9, 13.1, 13.1], "r²SCAN+rVV10": [0.28, 0.28, 12.4, 12.7, 12.9], "optB88-vdW": [0.3, 0.3, 12.1, 12.4, 12.7], "RPBE": [-0.09, 0.0, 13.0, 13.1, 13.1], "log10_prefactor": 15.0}, {"step": "Mo* → Mo(s)", "reaction_energy_eV": {"rev-vdW-DF2": -1.62, "r²SCAN+rVV10": -1.6, "optB88-vdW": -1.6, "RPBE": -1.41}}]}, {"dose": "SiH4", "sum": "Mo(s) + 13/4 SiH4(g) → MoSi2(s) + 13/2 H2(g) + 5/4 Si*", "steps": [{"step": "SiH4(g) → SiH4*", "times": "13/4", "rev-vdW-DF2": [-1.12, 0.0, 5.2, 5.1, 5.1], "r²SCAN+rVV10": [-1.26, 0.0, 5.2, 5.1, 5.1], "optB88-vdW": [-1.0, 0.0, 5.2, 5.1, 5.1], "RPBE": [-0.52, 0.0, 5.2, 5.1, 5.1]}, {"step": "SiH4* → SiH3* + H*, with no saddle by assumption", "times": "13/4", "note": "Many starts of SiH4* fell apart as they relaxed on the learned potential PET-MAD, so the simulation lets it split and rejoin with no saddle, beside any path that has one. DFT didn't test that.", "reaction_energy_eV": {"rev-vdW-DF2": -0.72, "r²SCAN+rVV10": -0.73, "optB88-vdW": -0.76, "RPBE": -0.71}}, {"step": "SiH3* → SiH2* + H*", "times": "13/4", "rev-vdW-DF2": [0.0, 0.61, 6.9, 7.9, 8.7], "r²SCAN+rVV10": [0.0, 0.59, 7.1, 8.1, 8.8], "optB88-vdW": [0.0, 0.64, 6.5, 7.6, 8.4], "RPBE": [0.01, 0.56, 7.4, 8.3, 9.0], "bonds_at_the_saddle": "Si–H 1.83 Å", "log10_prefactor": 13.3}, {"step": "SiH2* → SiH* + H*", "times": "13/4", "rev-vdW-DF2": [-0.3, 0.32, 9.5, 10.0, 10.4], "r²SCAN+rVV10": [-0.38, 0.19, 10.9, 11.2, 11.4], "optB88-vdW": [-0.24, 0.39, 8.8, 9.4, 9.9], "RPBE": [-0.25, 0.24, 10.3, 10.7, 10.9], "bonds_at_the_saddle": "Si–H 1.88 Å", "log10_prefactor": 12.8}, {"step": "SiH* → Si* + H*", "times": "13/4", "rev-vdW-DF2": [0.0, 0.35, 9.8, 10.4, 10.8], "r²SCAN+rVV10": [0.0, 0.4, 9.2, 9.9, 10.4], "optB88-vdW": [0.08, 0.36, 9.7, 10.3, 10.7], "RPBE": [-0.04, 0.26, 10.7, 11.2, 11.5], "bonds_at_the_saddle": "Si–H 2.01 Å", "log10_prefactor": 13.5}, {"step": "3 Mo(s) + Si* → Mo3Si(s)", "times": "1/3", "reaction_energy_eV": {"rev-vdW-DF2": -1.43, "r²SCAN+rVV10": -1.61, "optB88-vdW": -1.33, "RPBE": -1.43}}, {"step": "5/4 Mo3Si(s) + Si* → 3/4 Mo5Si3(s)", "times": "4/15", "reaction_energy_eV": {"rev-vdW-DF2": -0.93, "r²SCAN+rVV10": -1.01, "optB88-vdW": -0.9, "RPBE": -0.94}}, {"step": "1/7 Mo5Si3(s) + Si* → 5/7 MoSi2(s)", "times": "7/5", "reaction_energy_eV": {"rev-vdW-DF2": -0.76, "r²SCAN+rVV10": -0.83, "optB88-vdW": -0.7, "RPBE": -0.74}}, {"step": "2 H* → H2*", "times": "13/2", "note": "Its top is the highest of several saddles.", "rev-vdW-DF2": [1.01, 1.18, 2.1, 4.3, 6.0], "r²SCAN+rVV10": [1.17, 1.29, 0.9, 3.4, 5.2], "optB88-vdW": [0.96, 1.14, 2.5, 4.7, 6.3], "RPBE": [0.86, 1.11, 2.8, 5.0, 6.5], "bonds_at_the_saddle": "H–H 0.76 Å", "log10_prefactor": 14.8}, {"step": "H2* → H2(g)", "times": "13/2", "rev-vdW-DF2": [0.06, 0.06, 11.4, 11.4, 11.3], "r²SCAN+rVV10": [0.05, 0.05, 11.5, 11.4, 11.4], "optB88-vdW": [0.07, 0.07, 11.3, 11.2, 11.2], "RPBE": [-0.01, 0.0, 12.2, 12.0, 11.8], "log10_prefactor": 11.9}]}]}, "competing_reactions": {"fastest_steps_of_each_reactant_and_ligand": {"MoF5*": [{"step": "MoF5* → MoF4* + F*", "values": "as above"}, {"step": "MoF5* + Si* → MoF4* + SiF*", "rev-vdW-DF2": [-0.66, 0.2, 2.6, 4.2], "r²SCAN+rVV10": [-0.56, 1.54, -2.7, 0.2, 2.2], "optB88-vdW": [-0.71, 1.2, 1.0, 3.2, 4.8], "RPBE": [-0.8, 1.17, 1.3, 3.4, 5.0], "bonds_at_the_saddle": "Mo–F 2.08 Å, F–Si 2.16 Å", "log10_prefactor": 13.8}, {"step": "MoF5* + SiH3* → MoF4* + SiH3F*", "rev-vdW-DF2": [-0.04, 1.74, -4.5, -1.3, 0.9], "r²SCAN+rVV10": [0.01, 1.83, -5.5, -2.1, 0.2], "optB88-vdW": [0.02, 1.82, -5.4, -2.1, 0.2], "RPBE": [-0.22, 1.58, -2.8, 0.0, 2.1], "bonds_at_the_saddle": "Mo–F 2.84 Å, F–Si 2.97 Å", "log10_prefactor": 13.9}, {"step": "MoF5* → MoF5(g)", "rev-vdW-DF2": [2.6, 2.6, -7.8, -3.1, 0.1], "r²SCAN+rVV10": [2.86, 2.86, -10.6, -5.4, -1.9], "optB88-vdW": [2.7, 2.7, -8.9, -4.0, -0.7], "RPBE": [1.17, 1.17, 7.4, 9.4, 10.8], "log10_prefactor": 19.7}], "SiH4*": [{"step": "SiH4* → SiH3* + H*, with no saddle by assumption", "values": "as above"}, {"step": "SiH4* → SiH3* + H*", "note": "Its top isn't a converged saddle, but is held where a learned potential's was.", "rev-vdW-DF2": [-0.72, 0.2, 10.9, 11.3, 11.6], "r²SCAN+rVV10": [-0.73, 0.23, 10.6, 11.1, 11.4], "optB88-vdW": [-0.76, 0.16, 11.4, 11.7, 11.9], "RPBE": [-0.71, 0.22, 10.7, 11.1, 11.4], "log10_prefactor": 13.1}, {"step": "SiH4* → SiH4(g)", "rev-vdW-DF2": [1.12, 1.12, 4.3, 6.3, 7.6], "r²SCAN+rVV10": [1.26, 1.26, 2.8, 5.1, 6.6], "optB88-vdW": [1.0, 1.0, 5.6, 7.3, 8.5], "RPBE": [0.52, 0.52, 10.7, 11.6, 12.2], "log10_prefactor": 16.1}], "H2*": [{"step": "H2* → H2(g)", "values": "as above"}, {"step": "H2* → 2 H*", "note": "Its top is the highest of several saddles.", "rev-vdW-DF2": [-1.01, 0.17, 9.3, 9.6, 9.8], "r²SCAN+rVV10": [-1.17, 0.12, 9.8, 10.1, 10.2], "optB88-vdW": [-0.96, 0.18, 9.2, 9.5, 9.8], "RPBE": [-0.86, 0.25, 8.5, 8.9, 9.2], "bonds_at_the_saddle": "H–H 0.76 Å", "log10_prefactor": 11.1}, {"step": "H2* + F* → HF* + H*", "note": "Its top is the highest of several saddles.", "rev-vdW-DF2": [0.47, 0.9, 0.8, 2.4, 3.6], "r²SCAN+rVV10": [0.47, 0.92, 0.6, 2.3, 3.5], "optB88-vdW": [0.55, 0.89, 0.9, 2.5, 3.7], "RPBE": [0.44, 1.08, -1.1, 0.9, 2.3], "bonds_at_the_saddle": "H–H 0.77 Å, H–F 1.89 Å", "log10_prefactor": 10.4}]}, "the_precursor_alone": {"about": "One dose and purge of the precursor on the clean face at 400 °C, in rev-vdW-DF2's simulation.", "gases_given_off_less_taken_up_per_nm2": {"MoF5(g)": -39, "MoF4(g)": 36, "SiF4(g)": 5.6, "MoF6(g)": 2.5}, "left_on_each_nm2": {"F*": 14}, "one_of_its_routes": "MoF5(g) → MoF4(g) + F*", "steps": [{"step": "MoF5(g) → MoF5*", "values": "as above"}, {"step": "MoF5* → MoF4* + F*", "values": "as above"}, {"step": "MoF4* → MoF4(g)", "rev-vdW-DF2": [2.6, 2.6, -7.7, -3.0, 0.2], "r²SCAN+rVV10": [2.52, 2.52, -6.9, -2.4, 0.7], "optB88-vdW": [2.64, 2.64, -8.1, -3.4, -0.1], "RPBE": [1.23, 1.23, 6.9, 9.0, 10.4], "log10_prefactor": 19.8}]}, "by_thermodynamics": {"about": "Each reactant's most favourable overall reaction by itself or with the film, whatever its rate, among the calculated solids and this network's gases, by rev-vdW-DF2's free energy at 300 °C.", "MoF5": {"reaction": "19/16 Mo5Si3(s) + MoF5(g) → 37/16 Mo3Si(s) + 5/4 SiF4(g)", "electronic energy, and free energy at 200, 300 and 400 °C with each gas at 1 bar, in eV": {"rev-vdW-DF2": [-4.81, -4.66, -4.64, -4.61], "r²SCAN+rVV10": [-5.09, -4.94, -4.91, -4.89], "optB88-vdW": [-4.86, -4.71, -4.69, -4.66], "RPBE": [-4.34, -4.19, -4.16, -4.13]}, "agreement": "The functionals agree on the sign at 300 °C, where they differ by up to 0.75 eV, or 16% of its mean size."}, "SiH4": {"reaction": "1/7 Mo5Si3(s) + SiH4(g) → 5/7 MoSi2(s) + 2 H2(g)", "electronic energy, and free energy at 200, 300 and 400 °C with each gas at 1 bar, in eV": {"rev-vdW-DF2": [-0.77, -1.26, -1.35, -1.44], "r²SCAN+rVV10": [-0.77, -1.25, -1.34, -1.44], "optB88-vdW": [-0.55, -1.04, -1.13, -1.22], "RPBE": [-0.56, -1.04, -1.13, -1.23]}, "agreement": "The functionals agree on the sign at 300 °C, where they differ by up to 0.22 eV, or 18% of its mean size."}, "H2": "none"}, "decomposition_in_the_gas": {"method": "Single points in Gaussian bases in our DFT code, on PBE0-D3(BJ) structures, for the single steps that a search with the learned potential OrbMol-v2 found likeliest. Saddles have transition-state theory's rates, and bonds that break without one a ceiling, from rejoining at every collision. The rates are for 10 Pa of the vapour in 100 Pa of N2, and are forward ones alone, so less is lost where the products rejoin. Surfaces, chains and routes of several steps aren't counted, and can be far faster. Against 5 measured rates of silanes' and aluminium alkyls' eliminations at high pressure, the rates were off by a mean factor of 18.1 in ωB97M-V, 19.8 in PBE0-D3(BJ) and 86.0 in r²SCAN-D4. As free-energy barriers, in ωB97M-V, 8 differences between them of over 0.2 eV (0.68 on average) were 29% off, and 100% had the right sign. So ωB97M-V missed our pass mark (tenfold, with differences under 50% off and 85% right in sign). No transition metal's rate was checked, nor the slowing at low pressure. These rates aren't in the simulation.", "MoF5": {"fastest_at_400_°C": "MoF5 → MoF4 + F", "log10 of a ceiling on the calculated channels' forward rate per second at 200, 300 and 400 °C": {"ωB97M-V": [-25.5, -18.1, -12.9], "PBE0-D3(BJ)": [-25.1, -17.8, -12.7], "r²SCAN-D4": [-29.7, -21.5, -15.8], "ωB97M(2)": [-26.7, -18.9, -13.6], "CCSD(T)": [-25.3, -17.9, -12.8]}, "notes_on_the_results": {"doubts": ["The splitting of Mo2F10 or Mo3F15 isn't counted as decomposition. In ωB97M-V, 0.483% of the formula units in 10 Pa are single MoF5 at 100 °C, and 100% at 400 °C. The total lacks their reactions with each other, and the oligomers' own channels."]}}, "SiH4": {"fastest_at_400_°C": "SiH4 → SiH2 + H2", "doubts": ["This molecule is one of the check's. At 837 °C and high pressure, ωB97M-V's rate for single molecules is 7.4 times too slow."], "log10 of the calculated channels' forward rate per second at 200, 300 and 400 °C": {"ωB97M-V": [-13.9, -9.4, -6.3], "PBE0-D3(BJ)": [-14.8, -10.2, -6.9], "r²SCAN-D4": [-15.2, -10.5, -7.2], "ωB97M(2)": [-14.9, -10.2, -7.0], "CCSD(T)": [-14.4, -9.8, -6.7]}}, "H2": {"fastest_at_400_°C": "H2 → 2 H", "log10 of a ceiling on the calculated channels' forward rate per second at 200, 300 and 400 °C": {"ωB97M-V": [-39.8, -31.6, -25.8], "PBE0-D3(BJ)": [-38.0, -30.1, -24.5], "r²SCAN-D4": [-39.4, -31.3, -25.6], "ωB97M(2)": [-39.8, -31.6, -25.8], "CCSD(T)": [-40.2, -31.9, -26.1]}}}}, "simulated_growth": {"about": "Simulated every 25 °C. Growth is the metal's atoms a nm² in the last cycle, and counts from 0.15. It's unlimited, as in chemical vapour deposition, if it's over 30 or if a dose of the precursor by itself still deposits over a quarter as much after 200 to 1,900 s of it, on the shared steps, which lack any traps or routes that this cycle's add. That deposit may then still be changing, by tenfold or more. What one reactant deposits otherwise is named at about that share, and etching is a net loss of the metal. Such rates assume an endless supply of gas. Self-limited growth needn't be saturated, since the cycle may clear the residues that stop a reactant by itself. A window is where growth is self-limited, the metal's share of the deposit is within 9 at.% of the film's, the precursor doesn't go on depositing with its residues, and no foreign solid is named. One is named only if it's favoured at the end of every dose (in unlimited growth, of the precursor's), among the elements and the incomplete set of compounds, nearly all binary, that were calculated. The face also has to hold over one atom a nm² of each of its foreign elements, even if only in whole ligands, so a solid may be favoured within a window too. Of several, the one that gains most for each of its atoms is named, though another may be more stable. Where the cycles swing, and no solid passes that test in all of them, one that passes it in over half of them is named. All four functionals put every checked deposition from a halide, a carbonyl or RuO4 too far uphill, by about half of its enthalpy's mean size, so a lack of growth, or etching, may be false even where they agree.", "doubt": "Any metal from the precursor by itself grows at this compound face's rates, though it would soon cover the face, so such growth may be false. MoF4 leaves as fast as its vapour pressure in the model allows at 100 to 150 °C in rev-vdW-DF2; 200 to 275 °C in r²SCAN+rVV10; 150 to 225 °C in optB88-vdW. That rate is an upper bound, and the pressure can be several powers of ten off, so any etching, onset or end of growth there is unsure. Growth counts as self-limited at 300 to 650 °C in r²SCAN+rVV10, though it's unlimited at a lower temperature. Only thresholds tell the two apart, so it may still rise in step with the dose. At 250 °C in rev-vdW-DF2 the cycles don't settle, but swing, and their mean is given. Such swings need the model's uniform layer, and may not be real. In rev-vdW-DF2 at 250 to 400 °C a dose converts or removes nearly all of the main solid in the one layer within reach, so with a deeper reach it might go on. Near or below the simulated amounts of F*, DFT's layers rebuild the face or react, so their saturation is unsure, and a real face may go on reacting.", "rev-vdW-DF2": {"outcomes": {"50 to 175 °C": "no growth of Mo5Si3", "200 to 225 °C": "self-limited growth, off the film's composition", "250 to 650 °C": "self-limited growth, off the film's composition; a dose converts or removes nearly all of the main solid within reach, so the amounts may depend on that assumed depth"}, "°C": [100, 150, 200, 250, 300, 350, 400], "Mo in a cycle": [0, 0.0068, 0.39, 2.9, 1.4, 3.6, 5.5], "Si in a cycle": [0, 0.013, 0.77, 5.7, 2.7, 7.3, 11], "Mo from the precursor alone": [0, 0, 0, 0, 0, 0, 0], "where_the_layer_swings_from_cycle_to_cycle_so_that_the_last_ones'_mean_is_given": "250 °C", "at_175_°C_where_the_cycles_give_no_growth": {"left_on_each_nm2": {"Si*": 18, "MoF*": 5.2, "H*": 0.074}, "most_limiting_step": "MoF* → Mo* + F*, in the dose and purge of SiH4. Its barrier on the bare face is 1.42 eV. Made ten times faster both ways, it raises the growth a few cycles later from 0.059 to 0.56, the most of 24 tried that pile up no residue. Over the last 20 of 200 more cycles the mean growth is 0.56 with that haste, and 0.059 without. It makes a bare adatom, which real growth may not need."}}, "r²SCAN+rVV10": {"outcomes": {"50 to 200 °C": "no growth of Mo5Si3", "225 to 250 °C": "self-limited growth, off the film's composition", "275 °C": "unlimited growth, off the film's composition", "300 to 650 °C": "self-limited growth, off the film's composition; a dose converts or removes nearly all of the main solid within reach, so the amounts may depend on that assumed depth"}, "°C": [100, 150, 200, 250, 300, 350, 400], "Mo in a cycle": [0, 0, 0.13, 3.0, 1.9, 1.8, 1.9], "Si in a cycle": [0, 0, 0.27, 6.0, 3.8, 3.6, 3.8], "Mo from the precursor alone": [0, 0, 0.025, 0.64, 0, 0, 0], "at_200_°C_where_the_cycles_give_no_growth": {"left_on_each_nm2": {"Si*": 18, "MoF*": 5.2, "H*": 0.17}, "most_limiting_step": "MoF* → Mo* + F*, in the dose and purge of SiH4. Its barrier on the bare face is 1.46 eV. Made ten times faster both ways, it raises the growth a few cycles later from 0.13 to 1.2, the most of 25 tried that pile up no residue. Over the last 20 of 200 more cycles the mean growth is 1.2 with that haste, and 0.13 without. It makes a bare adatom, which real growth may not need."}}, "optB88-vdW": {"outcomes": {"50 to 175 °C": "no growth of Mo5Si3", "200 to 225 °C": "self-limited growth, off the film's composition", "250 to 650 °C": "self-limited growth, off the film's composition; a dose converts or removes nearly all of the main solid within reach, so the amounts may depend on that assumed depth"}, "°C": [100, 150, 200, 250, 300, 350, 400], "Mo in a cycle": [0, 0.008, 0.45, 0.22, 0.42, 0.84, 2.7], "Si in a cycle": [0, 0.016, 0.89, 0.45, 0.84, 1.7, 5.3], "Mo from the precursor alone": [0, 0, 0.06, 0, 0, 0, 0], "at_175_°C_where_the_cycles_give_no_growth": {"left_on_each_nm2": {"Si*": 18, "MoF*": 5.2}, "most_limiting_step": "MoF* → Mo* + F*, in the dose and purge of SiH4. Its barrier on the bare face is 1.41 eV. Made ten times faster both ways, it raises the growth a few cycles later from 0.069 to 0.65, the most of 21 tried that pile up no residue. Over the last 20 of 200 more cycles the mean growth is 0.65 with that haste, and 0.069 without. It makes a bare adatom, which real growth may not need."}}, "RPBE": {"outcomes": {"50 to 200 °C": "no growth of Mo5Si3", "225 to 375 °C": "no growth of Mo5Si3; a dose converts or removes nearly all of the main solid within reach, so the amounts may depend on that assumed depth", "400 to 450 °C": "self-limited growth, off the film's composition; a dose converts or removes nearly all of the main solid within reach, so the amounts may depend on that assumed depth", "475 °C": "no growth of Mo5Si3; a dose converts or removes nearly all of the main solid within reach, so the amounts may depend on that assumed depth", "500 to 650 °C": "etching; a dose converts or removes nearly all of the main solid within reach, so the amounts may depend on that assumed depth"}, "°C": [100, 150, 200, 250, 300, 350, 400], "Mo in a cycle": [0, 0, 0, 0, 0, 0.03, 0.19], "Si in a cycle": [0, 0, 0, 0, 0, 0.06, 0.39], "Mo from the precursor alone": [0, 0, 0, 0, 0, 0, 0], "at_375_°C_where_the_cycles_give_no_growth": {"left_on_each_nm2": {"Si*": 18}, "most_limiting_step": "MoF4* → MoF3* + F*, in the dose and purge of MoF5. Its barrier on the bare face is 0.20 eV. Made ten times faster both ways, it raises the growth a few cycles later from 0.083 to 1.2, the most of 29 tried that pile up no residue. Over the last 20 of 200 more cycles the mean growth is 1.2 with that haste, and 0.084 without."}}, "rev-vdW-DF2, if every adsorbate crowds every other": {"50 to 300 °C": "no growth of Mo5Si3", "325 to 350 °C": "self-limited growth, off the film's composition", "375 to 650 °C": "no growth of Mo5Si3"}, "rev-vdW-DF2, if a metal atom can join or leave the film with one halogen, as at a kink": {"50 to 100 °C": "self-limited growth, off the film's composition", "125 to 350 °C": "self-limited growth, off the film's composition; a dose converts or removes nearly all of the main solid within reach, so the amounts may depend on that assumed depth", "375 to 650 °C": "etching; a dose converts or removes nearly all of the main solid within reach, so the amounts may depend on that assumed depth"}}, "one_simulated_cycle": {"about": "Cycle 3 of rev-vdW-DF2's simulation at 300 °C, on each nm². Only the largest amounts are given.", "doses": [{"dose": "MoF5", "gases_given_off_less_taken_up": {"MoF5(g)": -110, "MoF4(g)": 110, "SiF4(g)": 22, "SiF2(g)": 5.9, "MoF6(g)": 2.4}, "left_after_its_purge": {"F*": 12}, "change_in_solids": {"Mo(s)": 6.0, "MoSi2(s)": -5.0, "Mo3Si(s)": 0.1}}, {"dose": "SiH4", "gases_given_off_less_taken_up": {"H2(g)": 67, "SiH4(g)": -36, "SiH2F2(g)": 5.8, "SiF2(g)": 0.083, "SiH3F(g)": 0.067, "SiHF3(g)": 0.022}, "left_after_its_purge": {"Si*": 18}, "change_in_solids": {"MoSi2(s)": 6.3, "Mo(s)": -6.0, "Mo3Si(s)": -0.1}}, {"dose": "H2", "gases_given_off_less_taken_up": {}, "left_after_its_purge": {"Si*": 18}, "change_in_solids": {}}]}, "simulated_window_up_to_400_°C": {"rev-vdW-DF2": "none", "r²SCAN+rVV10": "none", "optB88-vdW": "none", "RPBE": "none", "agreement": "No functional has one.", "rev-vdW-DF2, if every adsorbate crowds every other": "none", "rev-vdW-DF2, if a metal atom can join or leave the film with one halogen, as at a kink": "none", "self-limited growth, without the window's other conditions": {"rev-vdW-DF2": "200 to 400 °C", "r²SCAN+rVV10": "225 to 250 and 300 to 400 °C", "optB88-vdW": "200 to 400 °C", "RPBE": "400 °C"}}}